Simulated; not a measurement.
{"formula": "TiNb3S6", "space_group": "P6_322", "property": "surface energy and work function", "of": {"face": "(0 0 0 1)", "termination": "half a plane of Ti, with 3 S at 1.56 Å beneath it as cut"}, "method": {"name": "r²SCAN on a slab", "program": "dft", "known_error": "In our r²SCAN tests on four faces of Fe and Ni, work functions were 0.25 to 1.0 eV too low, and Fe's mean surface energy matched measurement; other magnets' are untested."}, "notes": ["The slab was started in the crystal's magnetic order, and no other was tried at the face.", "The surface stress is rough: in our test on one face of a metal, it went from 0.8 to 1.9 N/m with the mesh and the thickness.", "The moments are sizes, for each element's outermost atoms, however deep those lie. Each is within a sphere whose radius is about 0.4 of its atom's shortest bond, so a change in that bond at the face changes the value by that alone.", "The cut leaves half of one plane on each side, and a face that ends in a whole plane can have very different values.", "The cut breaks 10.3 Ti–S (2.47 to 2.48 Å) and 3.4 Ti–Nb (3.16 Å) bonds per nm², for the two new faces together.", "The slab is bare and stoichiometric. A learned potential (PET-OMat) chose its cut and starting positions, from which r²SCAN relaxed it. A reconstruction may have been missed, and no other thickness was tried.", "The remaining notes are on the crystal's structure and ground state.", "r²SCAN can give a metal moments that are too large, or that the real one lacks, and can choose the wrong order."], "caution": "The crystal's structure or ground state is in some doubt; see the notes after the results.", "values": {"surface_energy_J_per_m2": 0.98, "work_function_eV": 3.21, "tensile_surface_stress_averaged_over_directions_N_per_m": -0.1, "outer_atoms_move_out_from_slab_middle_A": {"Ti": -0.21}, "moment_within_spheres_of_topmost_atoms_μB": {"Ti": 1.36}, "their_moment_within_spheres_in_the_crystal_μB": {"Ti": 0.78}}, "structure": {"cell": {"a": 5.794, "c": 12.528}, "sites": [["Ti", "2c", "1/3", "2/3", 0.25], ["Nb", "2a", 0, 0, 0], ["Nb", "4f", "1/3", "2/3", 0.5021], ["S", "12i", 0.0024, 0.334, 0.1255]], "relaxed_in": "r²SCAN", "starting_structure": "a calculated one from the Materials Project", "slab": {"atoms": 40, "thickness_A": 12.5, "surface_cell": {"a": 5.79, "b": 10.03, "gamma": 90.0}}}, "ground_state": {"method": "r²SCAN", "program": "dft", "energy_above_hull_meV_per_atom": 0, "magnetic_order": "ferromagnetic", "kind_of_order_is_decided_in_this_method": false}, "notes_on_the_results": {"notes": ["The remaining notes are on the crystal's structure and ground state.", "The magnetic order is undecided, since the lowest states are too close to rank with confidence.", "The ground state's bands, in r²SCAN, touch or overlap only slightly, and that functional can close a real gap."]}, "run_times": {"this_property": ["The learned potential PET-OMat, first guess at the structure, which DFT may not use (20 atoms): 8 s on 4 vCPUs (AMD EPYC).", "The learned potential PET-OMat, screening and relaxations of candidate slabs, 4 runs: from 49 s (at most 96 atoms, 1 face) to 6.2 min (at most 160 atoms, 5 faces) on 16 vCPUs, summing to 11 min.", "r²SCAN relaxation in a fixed cell, 5 runs (spin-polarised, cell with vacuum): from 4.6 min (40 atoms, 28 k-points, 5 steps) to 16 min (60 atoms, 21 k-points, 11 steps) on 16 vCPUs (AMD EPYC), summing to 49 min.", "r²SCAN single point, 8 runs (spin-polarised): from 4.6 min (20 atoms, 650 k-points) to 15 min (60 atoms, 40 k-points, cell with vacuum) on 16 vCPUs (AMD EPYC), summing to 69 min.", "Together these used 34 vCPU-hours.", "These runs were for 5 cuts of its faces together."]}}